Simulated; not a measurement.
{"formula": "Pd7InGe2", "space_group": "I4/mmm", "property": "orbital make-up of the electronic states", "method": {"name": "r²SCAN, with Löwdin's projections of the states", "program": "our DFT code", "known_error": "In our tests on 61 crystals, our DFT code and VASP agreed within 0.05 eV on a centre and 1 point on a share nine times in ten, but another choice of orbitals often changes a share by 10 to 60% of itself, and typically moves a centre by 0.1 eV, or by 0.3 for an early metal's d and 0.7 for a metal's p."}, "notes": ["Our DFT code projects the states on free atoms' orbitals, made orthogonal by Löwdin's method, and our own script averages over energy, so counts and shares are approximate.", "A shell's centre is the mean energy of the middle 80% of its filled states, over all its element's atoms, and its marks are the means around their 10% and 90% points. Its count includes its share of the bonds, so a formally empty shell has one too.", "Energies are from the Fermi level, and states are counted down to −12 eV, or −17 for In 5s, In 5p, Ge 4s and Ge 4p. A shell may have gaps between its marks, so its centre is a mean and needn't be a level. Weight in a distant band can pull a mark far out, and the centre too.", "Densities of states are of both spins, and are converged to about 5%, except beside narrow peaks and in dips. Those at the Fermi level are averaged over about 0.1 eV, so beside a steep edge they take in its tail.", "The rest of the states lies in shells that aren't named, such as most elements' outer s, or in no orbital, as between the atoms. Most metals' empty p shells aren't projected on, so their neighbours' counts and shares take in part of that weight.", "These states are calculated without spin–orbit coupling, which would split In 5p."], "values": {"filled_shells": {"Pd 4d": {"electrons_per_atom": 9.3, "centre_eV": -3.2, "lower_mark_eV": -5.1, "upper_mark_eV": -1.5}, "In 5s": {"electrons_per_atom": 1.1, "centre_eV": -6.14, "lower_mark_eV": -7.8, "upper_mark_eV": -1.0}, "In 5p": {"electrons_per_atom": 2.0, "centre_eV": -3.67, "lower_mark_eV": -5.8, "upper_mark_eV": -0.9}, "Ge 4s": {"electrons_per_atom": 1.4, "centre_eV": -9.62, "lower_mark_eV": -10.7, "upper_mark_eV": -2.7}, "Ge 4p": {"electrons_per_atom": 2.7, "centre_eV": -4.33, "lower_mark_eV": -6.0, "upper_mark_eV": -1.0}}, "states_at_the_fermi_level_per_eV_per_atom": 0.3, "mean_states_per_eV_per_atom_in_ranges_from_the_fermi_level": {"−1.5 to 0 eV": 0.52, "−0.3 to 0 eV": 0.24, "0 to 0.3 eV": 0.31, "0 to 1.5 eV": 0.35}, "shares_at_the_fermi_level_percent": {"Pd 4d": 43, "Ge 4p": 25, "In 5p": 11, "Ge 4s": 4, "In 5s": 2, "the rest": 14}, "states_at_the_fermi_level_per_eV_per_atom_of_its_element": {"Pd 4d": 0.18, "In 5s": 0.064, "In 5p": 0.33, "Ge 4s": 0.06, "Ge 4p": 0.37}}, "structure": {"cell": {"a": 4.037, "c": 19.862}, "sites": [["Pd", "2a", 0, 0, 0], ["Pd", "4d", 0, 0.5, 0.25], ["Pd", "8g", 0, 0.5, 0.1012], ["In", "2b", 0, 0, 0.5], ["Ge", "4e", 0, 0, 0.1733]], "relaxed_in": "r²SCAN", "starting_structure": "a calculated one from the Alexandria database"}, "ground_state": {"method": "r²SCAN", "program": "our DFT code", "energy_above_hull_meV_per_atom": 15, "magnetic_order": "none"}, "notes_on_the_results": {"notes": ["Within 1.5 eV of the Fermi level the density of states, per eV and atom and averaged over about 0.1 eV, is highest (0.99) at −1.20 eV. Within 1.5 eV of the Fermi level it is lowest (0.21) at −0.20 eV."]}, "run_times": {"this_property": ["Our DFT code, r²SCAN single point with density of states (10 atoms, 9×9×9 k-mesh, 17×17×17 k-mesh for the density of states): 35 s on 16 vCPUs (AMD EPYC)."]}}